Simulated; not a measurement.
{"formula": "BeCdSi2P4", "space_group": "I-4", "property": "infrared spectrum", "method": {"name": "r²SCAN, from the harmonic vibrations at Γ and the Born charges", "program": "dft", "known_error": "In our tests of r²SCAN on 200 measured infrared and Raman lines of 41 crystals, half of the frequencies were within 1.6% and nine in ten within 7%, soft ones worst, but no intensity was compared with a measurement."}, "notes": ["By symmetry, the optical modes are 3A, seen in Raman spectra alone; and 6B + 6E, seen in both Raman and infrared spectra.", "Only a few kinds of bond are examined in naming a mode's motion, so it may also stretch others.", "The lines are at their harmonic, transverse frequencies. Stability away from Γ wasn't calculated. Intensities are areas, averaged over directions and for a mole of the formula as it's written. A relative one has the largest as 100, and is null where symmetry forbids the line. Brackets give the direction of the field that is absorbed. Only the main shares of the kinetic energy are given.", "The remaining notes are on the crystal's structure and ground state.", "The gap in r²SCAN is typically 20 to 30% too narrow, by our tests."], "structure": {"cell": {"a": 5.376, "c": 10.466}, "sites": [["Be", "2a", 0, 0, 0], ["Cd", "2c", 0, 0.5, 0.25], ["Si", "2b", 0, 0, 0.5], ["Si", "2d", 0, 0.5, 0.75], ["P", "8g", 0.2257, 0.2668, 0.8856]], "relaxed_in": "r²SCAN", "starting_structure": "a calculated one from the Open Quantum Materials Database"}, "values": {"infrared_active_lines": 12, "strongest_line_cm-1": 500, "its_intensity_km_per_mol": 1949, "total_intensity_km_per_mol": 3297, "highest_polar_longitudinal_frequency_cm-1": 544, "lines": [{"frequency_cm-1": 109, "symmetry": "E (⊥ c)", "relative_intensity": 0, "raman_active": true, "kinetic_energy": "Cd 46%, P 36%"}, {"frequency_cm-1": 120, "symmetry": "B (∥ c)", "relative_intensity": 0, "raman_active": true, "kinetic_energy": "Cd 53%, P 25%, Si 21%"}, {"frequency_cm-1": 222, "symmetry": "E (⊥ c)", "relative_intensity": 0, "raman_active": true, "kinetic_energy": "P 51%, Si 42%"}, {"frequency_cm-1": 240, "symmetry": "B (∥ c)", "relative_intensity": 1, "raman_active": true, "kinetic_energy": "P 50%, Si 33%, Be 17%"}, {"frequency_cm-1": 298, "symmetry": "E (⊥ c)", "relative_intensity": 6, "raman_active": true, "kinetic_energy": "P 77%"}, {"frequency_cm-1": 315, "symmetry": "A", "relative_intensity": null, "raman_active": true, "kinetic_energy": "P 100%"}, {"frequency_cm-1": 337, "symmetry": "A", "relative_intensity": null, "raman_active": true, "kinetic_energy": "P 100%"}, {"frequency_cm-1": 339, "symmetry": "B (∥ c)", "relative_intensity": 10, "raman_active": true, "kinetic_energy": "P 75%, Si 15%"}, {"frequency_cm-1": 385, "symmetry": "A", "relative_intensity": null, "raman_active": true, "kinetic_energy": "P 100%", "motion": "stretches Si–P"}, {"frequency_cm-1": 427, "symmetry": "B (∥ c)", "relative_intensity": 4, "raman_active": true, "kinetic_energy": "P 53%, Si 43%", "motion": "stretches Si–P"}, {"frequency_cm-1": 443, "symmetry": "E (⊥ c)", "relative_intensity": 7, "raman_active": true, "kinetic_energy": "Si 61%, P 26%", "motion": "stretches Si–P"}, {"frequency_cm-1": 462, "symmetry": "E (⊥ c)", "relative_intensity": 3, "raman_active": true, "kinetic_energy": "P 37%, Be 32%, Si 31%", "motion": "stretches Si–P and Be–P"}, {"frequency_cm-1": 494, "symmetry": "B (∥ c)", "relative_intensity": 2, "raman_active": true, "kinetic_energy": "Si 53%, P 26%, Be 21%", "motion": "stretches Si–P"}, {"frequency_cm-1": 500, "symmetry": "E (⊥ c)", "relative_intensity": 100, "raman_active": true, "kinetic_energy": "Be 42%, P 32%, Si 26%", "motion": "stretches Be–P and Si–P"}, {"frequency_cm-1": 519, "symmetry": "B (∥ c)", "relative_intensity": 35, "raman_active": true, "kinetic_energy": "Be 54%, P 30%, Si 16%", "motion": "stretches Be–P and Si–P"}]}, "ground_state": {"method": "r²SCAN", "program": "dft", "energy_above_hull_meV_per_atom": 48, "magnetic_order": "none"}, "notes_on_the_results": {"notes": ["The Born charges, as means over directions and each element's atoms, are 1.52 for Be, 1.62 for Cd, 2.25 for Si and −1.91 for P. A line's dipole needn't follow from the mean Born charges, since their principal values run from 1.11 to 1.72 for Be."]}, "run_times": {"this_property": ["r²SCAN DFPT Γ-point phonons, permittivity and Born charges with their ground state (8 atoms, 5×5×5 k-mesh, further k-points of its own for the field's response): 25 s on 16 vCPUs (AMD EPYC)."]}}